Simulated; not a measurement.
{"material": "amorphous InGaZnO₄", "defect": "Ca in place of Zn", "method": "These results are calculated by density functional theory, in the hybrid HSE06 unless a key names another functional. The film is modelled by 6 periodic cells, with no surface, which were chosen from 8 for a low energy and a wide gap. First the learned potential PET-MAD-S 1.6 quenched them from the melt at about 60 K/ps, with springs to keep hot anions from pairing. r²SCAN then aged each by keeping whichever of over 100 local disturbances lowered it, and r²SCAN+rVV10 relaxed it to zero stress. Plain r²SCAN then relaxed its atoms once more. Each site is a random Zn atom of a cell. The film only relaxes about the defect, and isn't melted or annealed with it, so an impurity that was there during growth may be bonded otherwise. Our plane-wave PAW DFT code relaxed each charge at fixed volume and spin, first in r²SCAN (500 eV) from distorted starts and from the neighbouring charges' structures, and then in HSE06 (450 eV) from the best of those, at the k-point (¼, ¼, ¼), with Γ too for the band edges. Spin–orbit coupling and zero-point motion are left out. Charged cells have Kumagai and Oba's correction, and vertical levels that of Gake et al., both in our own code, with the film's dielectric constants from perturbation theory in r²SCAN, at Γ in one to three of its cells.", "known_error": "In our tests, mostly on vacancies, H and main-group guests in oxides and nitrides, a site's thermodynamic level in HSE06 moved by 0.05 eV in VASP at the same structures (root mean square), by 0.2 in a cell four times as large, and by 0.2 with 60% more starts, which moved a mean of six sites by 0.1. Most hardly moved, and a few by 1 eV or more. Those starts moved HSE06's vertical levels by 0.4 eV, and formation energies in both HSE06 and r²SCAN by 0.2, apart from two sites in Si₃N₄. Where we compared them, HSE06's gaps of such cells lay from about 1.5 eV under measured ones (SiO₂ and AlN) to about 1 over (Nb₂O₅), so whether a level near an edge is in a real film's gap isn't settled.", "check_against_measurements": "In HSE06, eleven vertical levels in amorphous oxides were 0.9 eV from measured absorption, photoemission and detrapping energies (root mean square), which misses our bar of 0.6, though an absorption also has the attraction that these leave out. The error in a change was 1.2 eV, against 2.1 for predicting none. HSE06's thermodynamic levels in two silicate glasses failed against redox potentials in melts: under 80% of pairs were in order, and changes were worse than predicting none. A melt compensates each charge and these cells don't, and the errors follow the defect's charge, by about 1 eV for each unit.", "definitions": "A level is the Fermi level at which two relaxed charges are equal in energy, whatever barrier lies between them. A vertical level keeps the atoms of its first charge, and has no attraction between electron and hole. Each method's edges are its own highest filled and lowest empty levels of the same cell with nothing added. They can be tail states, and they and the film's own traps can lie on the miscoordinated atoms that a fast quench leaves. U is the level at which a charge gains an electron less that at which it loses one. It is given only at sites where every carrier is on or beside the defect, and the spin on the Ca changes in both steps with no bond between anions made or broken, so its mean needn't be the difference of the mean levels. A carrier counts as spread if under about half of it lies in a sphere of 15 atoms' volume. So small a cell can't hold a shallow, hydrogen-like state. A state with no unpaired electron is spin-restricted. Each method has its own state of each charge, which is the lowest that it found, except that one with a spread carrier has to be 0.7 eV lower to count, and one with a carrier trapped elsewhere 0.5 eV. Charges that weren't tried can be lower, as the film itself can trap further carriers. A bond is any contact within 0.45 Å of the covalent radii's sum that no third atom bridges at over 80°. Formation energies have the Fermi level at the method's own valence edge, and exchange atoms with fcc Ca and hcp Zn. They leave out what the glass itself gained, where undoing the defect shows a gain. If the Ca held all the change, its formal valence would be the charge plus 2. An atom's spin or share is that in its Voronoi cell.", "charges_tried": ["+1", "0", "−1"], "site": "6 of 6", "place_angstrom": [3.23, 5.01, 1.14], "bonds_of_the_Zn_that_was_there_in_r2scan": "O at 1.90, O at 1.92, O at 2.00, O at 2.11 Å", "the_host_cells_atoms_by_number_of_bonds_in_r2scan": {"Ga": {"4": 10, "5": 4, "6": 1}, "In": {"5": 8, "6": 7}, "O": {"3": 29, "4": 31}, "Zn": {"3": 1, "4": 10, "5": 4}}, "structure_before_relaxing_made_from_the_r2scan_host": {"lattice_angstrom": [[10.852, 0.009, 0.116], [0.005, 11.096, 0.023], [0.115, 0.02, 10.898]], "positions_angstrom": {"Ga1": [1.98, 8.16, 0.97], "Ga2": [5.51, 4.21, 3.62], "Ga3": [10.78, 1.68, 2.45], "Ga4": [3.16, 4.22, 8.77], "Ga5": [2.85, 0.72, 4.8], "Ga6": [7.01, 8.14, 6.9], "Ga7": [9.15, 3.21, 10.74], "Ga8": [-0.01, 5.17, 2.72], "Ga9": [3.76, 7.09, 9.47], "Ga10": [5.55, 5.18, 7.57], "Ga11": [4.86, 7.73, 2.02], "Ga12": [4.9, 6.99, 5.09], "Ga13": [1.64, 10.48, 9.37], "Ga14": [3.97, 1.52, 7.95], "Ga15": [0.06, 2.41, 5.04], "In16": [0.74, 5.44, 10.12], "In17": [9.33, 0.13, 10.84], "In18": [3.83, 9.48, 6.91], "In19": [6.89, 8.58, 10.39], "In20": [1.81, 6.89, 6.87], "In21": [9.7, 8.4, 8.48], "In22": [9.42, 7.43, 0.89], "In23": [0.25, 2.29, 8.01], "In24": [10.63, 9.72, 3.07], "In25": [7.03, 9.74, 2.78], "In26": [8.84, 0.07, 5.67], "In27": [7.78, 1.88, 2.81], "In28": [2.65, 11.22, 1.82], "In29": [6.36, 1.34, 10.68], "In30": [6.59, 5.05, 0.94], "O31": [7.24, 0.03, 4.24], "O32": [2.4, 2.44, 8.46], "O33": [6.36, 2.83, 1.26], "O34": [9.89, 6.07, 4.13], "O35": [5.69, 9.21, 1.35], "O36": [6.45, 10.56, 9.72], "O37": [4.61, 5.48, 9.2], "O38": [4.25, 0.77, 0.54], "O39": [7.52, 0.29, 1.38], "O40": [4.84, 8.38, 10.06], "O41": [3.23, 7.75, 5.34], "O42": [2.32, 6.85, 10.66], "O43": [8.4, 1.73, 9.76], "O44": [2.53, 4.11, 10.57], "O45": [-0.14, 0.96, 6.41], "O46": [4.26, 1.05, 6.19], "O47": [8.71, 8.5, 2.8], "O48": [10.74, 3.49, 9.83], "O49": [7.59, 7.55, 8.59], "O50": [2.96, 8.03, 8.11], "O51": [9.97, 6.67, 9.68], "O52": [7.92, 4.44, 10.33], "O53": [2.38, 10.36, 5.8], "O54": [7.41, 1.24, 6.77], "O55": [4.79, 6.08, 1.21], "O56": [9.07, 9.21, 10.45], "O57": [1.63, 5.49, 5.31], "O58": [1.62, 2.02, 1.53], "O59": [10.26, 9.62, 5.09], "O60": [10.41, 0.04, 1.59], "O61": [4.02, 0.57, 3.37], "O62": [1.85, 5.41, 2.53], "O63": [0.33, 8.14, 1.71], "O64": [2.05, 2.44, 4.96], "O65": [2.31, 9.88, 11.06], "O66": [9.35, 2.55, 1.52], "O67": [4.03, 3.65, 2.54], "O68": [5.84, 9.59, 6.77], "O69": [3.09, 8.12, 2.42], "O70": [3.36, 10.88, 8.65], "O71": [6.24, 2.58, 4.07], "O72": [5.53, 6.85, 6.8], "O73": [7.85, 7.39, 5.49], "O74": [10.42, 3.55, 6.54], "O75": [10.58, 7.14, 6.85], "O76": [5.79, 7.75, 3.66], "O77": [4.19, 3.95, 7.16], "O78": [1.3, 11.23, 3.43], "O79": [8.48, 9.68, 7.24], "O80": [10.24, 5.44, 1.14], "O81": [9.61, 1.44, 4.08], "O82": [7.25, 4.56, 7.67], "O83": [7.41, 6.98, 0.69], "O84": [0.5, 0.83, 9.68], "O85": [4.46, 5.23, 4.71], "O86": [0.61, 9.52, 8.22], "O87": [7.01, 5.08, 3.0], "O88": [1.76, 5.32, 8.25], "O89": [5.48, 2.07, 8.86], "O90": [0.21, 3.41, 3.37], "Zn91": [6.93, 10.81, 7.91], "Zn92": [4.45, 10.25, 10.31], "Zn93": [7.74, 6.73, 3.68], "Zn94": [10.51, 5.32, 5.87], "Zn95": [1.59, 2.38, 10.54], "Zn96": [7.19, 2.69, 8.01], "Zn97": [9.67, 7.8, 5.23], "Zn98": [2.2, 3.36, 3.05], "Zn99": [2.99, 4.13, 5.66], "Zn100": [5.96, 1.13, 5.34], "Zn101": [0.63, 10.22, 6.4], "Zn102": [4.82, 1.91, 2.2], "Zn103": [8.26, 5.74, 8.96], "Zn104": [2.43, 6.71, 3.83], "Ca105": [3.23, 5.01, 1.14]}}, "gap_in_hse06_ev": 2.77, "gap_in_r2scan_ev": 1.54, "levels": [{"charges": "+1/0", "above_valence_edge_in_hse06_ev": 0.63, "below_conduction_edge_in_hse06_ev": 2.14, "above_valence_edge_in_r2scan_ev": -0.07, "notes_on_hse06": ["Here a carrier lies mainly on the film's atoms beyond the defect's first neighbours at charge +1, in a trap that the film has anyway or that the defect made."]}, {"charges": "0/−1", "above_valence_edge_in_hse06_ev": null, "below_conduction_edge_in_hse06_ev": null, "notes_on_hse06": ["Here there is no value, as a carrier is spread over the cell at charge −1."]}], "states_in_hse06": [{"charge": "+1", "unpaired_electrons": 1, "carriers": "some trapped elsewhere in the film", "lowest_of_the_charges_tried_at_fermi_levels": "below 0.63 eV", "formation_energy_in_r2scan_ev": -2.66, "correction_included_in_hse06_ev": 0.21, "bonds_of_the_added_Ca": "O at 2.10, O at 2.15, O at 2.28, O at 2.29, O at 2.50 Å", "atoms_with_most_spin": [{"atom": "O57", "spin": 0.84, "from_the_added_atom_angstrom": 4.8, "bonds": "Zn at 1.98, Zn at 2.12, In at 2.22 Å"}], "other_minima": [{"uncorrected_energy_over_this_in_hse06_ev": 0.29, "unpaired_electrons": 1}], "unpaired_electrons_tried_in_either_method": [1], "starts": {"HSE06": 3, "r²SCAN": 16}, "largest_force_ev_per_angstrom": 0.041, "relaxed_positions_of_atoms_that_moved_over_0.15_angstrom": {"Ga1": [2.03, 8.27, 0.81], "Ga4": [3.02, 4.24, 8.68], "Ga11": [5.01, 7.73, 2.05], "Ga12": [4.69, 6.83, 5.09], "In18": [3.88, 9.73, 6.99], "In25": [7.22, 9.79, 2.75], "In30": [6.75, 5.06, 1.04], "O32": [2.31, 2.44, 8.31], "O35": [5.88, 9.18, 1.42], "O37": [4.47, 5.49, 9.14], "O41": [2.98, 7.52, 5.17], "O44": [2.32, 4.09, 10.39], "O47": [8.9, 8.61, 2.79], "O50": [3.07, 8.08, 7.97], "O53": [2.4, 10.2, 5.71], "O55": [5.01, 6.11, 1.25], "O57": [1.57, 5.16, 5.64], "O62": [1.79, 5.45, 2.88], "O63": [0.54, 8.15, 1.86], "O69": [3.23, 8.23, 2.2], "O74": [10.28, 3.5, 6.5], "O76": [5.72, 7.54, 3.76], "O77": [4.21, 3.78, 7.25], "O80": [10.37, 5.55, 1.17], "O85": [4.57, 4.99, 4.92], "O87": [7.06, 4.89, 3.1], "O88": [1.68, 5.39, 8.11], "Zn93": [7.58, 6.47, 3.98], "Zn94": [10.32, 5.32, 5.99], "Zn99": [3.09, 3.9, 5.68], "Zn104": [2.21, 7.19, 3.47]}}, {"charge": "0", "unpaired_electrons": 0, "lowest_of_the_charges_tried_at_fermi_levels": "above 0.63 eV", "formation_energy_in_r2scan_ev": -2.74, "bonds_of_the_added_Ca": "O at 2.10, O at 2.15, O at 2.23, O at 2.29, O at 2.46 Å", "unpaired_electrons_tried_in_either_method": [0], "starts": {"HSE06": 2, "r²SCAN": 7}, "largest_force_ev_per_angstrom": 0.012, "relaxed_positions_of_atoms_that_moved_over_0.15_angstrom": {"Ga4": [3.04, 4.19, 8.62], "In30": [6.81, 5.08, 1.07], "O32": [2.36, 2.43, 8.17], "O44": [2.34, 3.97, 10.34], "O48": [10.63, 3.48, 9.73], "O55": [5.07, 6.09, 1.36], "O87": [7.11, 5.0, 3.11], "Zn95": [1.42, 2.34, 10.55], "Ca105": [3.34, 4.96, 0.98]}}, {"charge": "−1", "unpaired_electrons": 1, "carriers": "some spread over the cell", "bonds_of_the_added_Ca": "O at 2.10, O at 2.14, O at 2.23, O at 2.29, O at 2.46 Å", "atoms_with_most_spin": [{"atom": "In17", "spin": 0.03, "from_the_added_atom_angstrom": 7.1, "bonds": "O at 2.03, O at 2.05, O at 2.14, O at 2.20, O at 2.43 Å"}], "unpaired_electrons_tried_in_either_method": [1], "starts": {"HSE06": 2, "r²SCAN": 11}, "largest_force_ev_per_angstrom": 0.007, "relaxed_positions_of_atoms_that_moved_over_0.15_angstrom": {"Ga4": [3.05, 4.18, 8.62], "In30": [6.8, 5.08, 1.07], "O32": [2.36, 2.42, 8.17], "O44": [2.35, 3.97, 10.34], "O55": [5.06, 6.1, 1.35], "O87": [7.1, 5.01, 3.12], "Zn95": [1.42, 2.33, 10.55], "Ca105": [3.34, 4.95, 0.98]}}]}